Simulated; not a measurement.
{"formula": "YAl3N4", "space_group": "Cm", "property": "a calculation that gave no result", "of": {"calculation": "a search for hops in a learned potential", "settings": {"ion": "N", "by": "interstitial"}}, "method": {"name": "a search for hops in a learned potential, for the crystal as relaxed in r²SCAN", "program": "UPET 0.3.1, and the DFT code"}, "notes": ["The remaining notes are on the crystal's structure and ground state.", "The gap in r²SCAN is typically 20 to 30% too narrow, by our tests."], "structure": {"cell": {"a": 11.845, "b": 3.27, "c": 5.734, "beta": 118.32}, "sites": [["Y", "2a", 0, 0, 0], ["Al", "2a", 0.236, 0, 0.8851], ["Al", "2a", 0.4981, 0, 0.4855], ["Al", "2a", 0.7509, 0, 0.4139], ["N", "2a", 0.0531, 0, 0.6809], ["N", "2a", 0.3038, 0, 0.2897], ["N", "2a", 0.5733, 0, 0.2668], ["N", "2a", 0.7878, 0, 0.784]], "relaxed_in": "r²SCAN", "starting_structure": "an ordered model of a disordered alloy, made by putting other elements into a structure from the Materials Project or the Crystallography Open Database and relaxing it with the learned potential PET-OMat"}, "ground_state": {"method": "r²SCAN", "program": "dft", "energy_above_hull_meV_per_atom": 276, "magnetic_order": "none"}, "notes_on_the_results": {"notes": ["No barrier is given for interstitial N, since the search in the learned potential failed to reach the saddle of a hop that may decide the barrier, and a second search, in PET-OMat, gave no sound path either. So DFT had no sound path to calculate. The search ran in the learned potential PET-MAD, in a supercell of 64 atoms that repeats every 8.7 Å, with the crystal's lattice held. The interstitial and its saddles were then relaxed again in a cell of 320 atoms (16.7 Å), whose energies are given. The potential has no notion of charge. The interstitial can rest in several forms. Form A is at (0.24, 0.08, 0.15), with 2 Al at 1.84 to 2.04 Å and 1 N at 1.42 Å. Form B, which is 0.08 eV lower, is at (0.38, 0.00, 0.22), with 2 Al at 1.90 to 1.96 Å and 1 N at 1.46 Å. Form C, which is 0.22 eV higher, is a pair of N atoms 1.46 Å apart that share one N4 site. Form D, which is 0.28 eV higher, is at (0.46, 0.37, 0.60), with 2 Al at 1.80 to 2.01 Å and 1 N at 1.46 Å. Energies are counted from the interstitial's lowest form. The interstitial's lowest hops are one from form B to form A, in which 2 atoms move together, by 1.17 and 0.86 Å, with its saddle at 0.67 eV; one from form B to form D, in which 2 atoms move together, by 2.24 and 1.17 Å, at 1.35 eV; one from form A to form D, in which 2 atoms move together, by 2.80 and 0.86 Å, at 1.42 eV; one from form B to form C, in which 3 atoms move together, by 2.75, 2.56 and 0.82 Å, at 1.75 eV (2.37 in the smaller cell); one from form C to form C, in which 3 atoms move together, by 1.81, 0.83 and 0.82 Å, at 2.32 eV. Of 40 candidate hops, 8 were followed to a saddle. As the potential relaxes them, without DFT, the hops that it followed to a saddle cross the crystal along b at 1.42 eV, which fails a check and may be far off. That figure doesn't count as a value. As the potential relaxes it, a form of the interstitial has equivalent places 0.5 Å apart, which the search counts as one. No saddle was sought for the step between them, so if the path needs that step, the barrier may be higher. Halfway along, and roughly relaxed by the potential in the smaller cell, one hop whose saddle wasn't reached lies at 0.54 eV. The search broke down there, so that is no result. Its band had its highest image at 45.80 eV when given up, which is no result either. The search was then repeated with PET-OMat as the potential. As the potential relaxes them, without DFT, the hops that it followed to a saddle cross the crystal along b at 2.19 eV, which is at best an upper limit. That figure doesn't count as a value. Halfway along, and roughly relaxed by the potential in the smaller cell, 2 hops whose saddles weren't reached lie at 0.00 eV and 0.68 eV. The search broke down there, so that is no result. One of their bands had its highest image at 9.52 eV when given up, which is no result either. Every barrier, place, length and energy here, but the perfect crystal's, comes from structures that the learned potential relaxed and DFT didn't. Fixed settings of the search for hops, unless a run says otherwise: BFGS relaxes the defect's forms to 0.015 eV/Å or for 150 steps, whichever comes first. A band starts with 5 to 9 images between its ends, and has springs of 1 eV/Å² and the improved tangent. FIRE moves it to 0.3 eV/Å or for 25 steps, and then, with its top image climbing and looser limits for the others, to 0.04 eV/Å or for 80 steps. A band that passes a resting place is split there. A top image that hasn't settled is then moved on its own, by BFGS. A hop is given up if its ends relax to other places, if over 0.12 eV/Å is left on its top image, or if an atom jumps over 2.2 Å between images. In a larger cell BFGS relaxes each form and saddle to 0.01 eV/Å or for 110 steps, with a saddle kept from moving along its band. Any band still running 120 minutes into the search is stopped, and so is any relaxation at 180 minutes. Within one search, any second potential only recalculates the energies, with no atom moved, and its figures aren't given here.", "In hindsight, the atoms don't move in step in the hops whose moves are 2.24 and 1.17 Å; and 2.75, 2.56 and 0.82 Å; and 1.81, 0.83 and 0.82 Å, though they're said to move together. At the top of each path, at least one of them has under a third of the fastest one's pace, for the length of its move."]}, "run_times": {"this_calculation": ["The learned potential PET-MAD, relaxations and nudged elastic bands for an interstitial's hops (65 atoms, at least 8 paths, minima and saddles relaxed again with 321 atoms): 1.8 h on 16 vCPUs (Intel Xeon).", "The learned potential PET-OMat, relaxations and nudged elastic bands for an interstitial's hops (65 atoms, at least 14 paths, minima and saddles relaxed again with 321 atoms): 53 min on 16 vCPUs (Intel Xeon).", "Together these used 42 vCPU-hours."]}}